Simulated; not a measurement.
{"formula": "Ti2S3", "space_group": "C2/m", "property": "plasma frequency and Fermi velocity", "method": {"name": "r²SCAN", "program": "The DFT code and BoltzTraP2 26.3.1", "known_error": "In our tests on 28 metals, its plasma frequencies missed the measured ones by 13% in the median and were mostly too high, most of all in the magnets Fe and FeSn, at 1.7 and 2.6 times the measured."}, "notes": ["BoltzTraP2 interpolated the bands from 1398 irreducible k-points. The sums over the Fermi surface are at 300 K, without spin–orbit coupling. The plasma frequency is Drude's, unscreened. All electrons are taken to have one mean free path λ, which isn't calculated. Correlations that make electrons heavier are left out.", "These are the figures of the magnetic order that is given, and can change much with that order.", "The remaining notes are on the crystal's structure and ground state.", "The crystal lies 22 meV per atom above another structure of this formula, one built by analogy with a form of Hf₂Se₃, in space group Cc."], "caution": "The crystal's structure or ground state is in some doubt; see the notes after the results.", "values": {"plasma_frequency_eV": 2.62, "rms_fermi_velocity_1e5_m_per_s": 3.08, "resistivity_times_mean_free_path_1e-16_ohm_m2": 23.6, "lowest_plasma_frequency_eV": 2.34, "highest_plasma_frequency_eV": 2.84, "resistivity_times_mean_free_path_along_best_axis_1e-16_ohm_m2": 20.4, "resistivity_times_mean_free_path_along_worst_axis_1e-16_ohm_m2": 28.0}, "structure": {"cell": {"a": 5.955, "b": 10.313, "c": 6.026, "beta": 109.14}, "sites": [["Ti", "2a", 0, 0, 0], ["Ti", "2d", 0, 0.5, 0.5], ["Ti", "4g", 0, 0.3257, 0], ["S", "4i", 0.2526, 0, 0.7553], ["S", "8j", 0.2498, 0.333, 0.7437]], "relaxed_in": "r²SCAN", "starting_structure": "a calculated one from the Materials Project"}, "ground_state": {"method": "r²SCAN", "program": "dft", "energy_above_hull_meV_per_atom": 22, "magnetic_order": "antiferromagnetic", "kind_of_order_is_decided_in_this_method": false}, "notes_on_the_results": {"notes": ["The plasma frequency is 2.84 eV at 13° from the normal to the bc plane, 2.66 along b and 2.34 at 13° from c, with a root mean square of 2.62.", "The resistivity times λ is 20.4 × 10⁻¹⁶ Ω m² at 9° from the normal to the bc plane, 23.7 along b and 28.0 at 9° from c, with a harmonic mean of 23.6.", "The remaining notes are on the crystal's structure and ground state.", "The magnetic order is undecided, since the lowest states are too close to rank with confidence. Only some starts reach its moments, and DFT often gives such a metal moments that the real one lacks, so this one's may not be real."]}, "run_times": {"this_property": ["r²SCAN single point with band energies, 9 runs (20 atoms, 324 k-points, spin-polarised): from 53 s (bands at 65 k-points) to 1.8 min (bands at 466 k-points) on 16 vCPUs, summing to 11 min.", "BoltzTraP2, band interpolation and Boltzmann transport, 4 runs (20 atoms): from 3 s (14 bands, 65 irreducible k-points) to 10 s (16 bands, 1,398 irreducible k-points) on 4 vCPUs (Intel Xeon), summing to 21 s.", "Together these used 2.9 vCPU-hours."]}}